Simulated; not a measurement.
{"formula": "NiTi2O5", "space_group": "C2/c", "property": "Bader charges", "method": {"name": "r²SCAN+U (U = 2.4 eV on Ni and 1.4 eV on Ti), with Bader's analysis of the density", "program": "our DFT code", "known_error": "In our tests on over 100 crystals, our DFT code's and VASP's mean charges of an element differed by 0.01 e in the median, and by about 0.3 e at most, in perchlorates, where our DFT code's match a calculation with all the electrons."}, "notes": ["Sites are numbered by element in the order of the structure's list, and are given only where an element's atoms differ by 0.05 e or more.", "A Bader charge is not an oxidation state: in a salt it's usually smaller, and in an alloy it also counts how the atoms share the space.", "Our own script averages the atoms' charges, and gives any maximum of the density on a bond between two like atoms of a non-metal or metalloid to those atoms.", "The remaining notes are on the crystal's structure and ground state.", "In our tests on oxides of divalent Mn or Ni, the gap in r²SCAN with a U was mostly too narrow, by up to 1.8 eV.", "r²SCAN+U can choose the wrong magnetic order, or give one to a crystal that really has none."], "structure": {"cell": {"a": 10.058, "b": 5.075, "c": 7.018, "beta": 110.77}, "sites": [["Ni", "4a", 0, 0, 0], ["Ti", "8f", 0.1339, 0.4853, 0.2213], ["O", "4e", 0, 0.2134, 0.25], ["O", "8f", 0.0857, 0.3525, 0.945], ["O", "8f", 0.1933, 0.1705, 0.6623]], "relaxed_in": "r²SCAN+U (U = 2.4 eV on Ni and 1.4 eV on Ti)", "starting_structure": "a calculated one from the Open Quantum Materials Database"}, "values": {"mean_charges_e": {"Ni": 1.37, "Ti": 2.37, "O": -1.22}, "charges_of_unlike_sites_e": {"O1": -1.23, "O2": -1.26, "O3": -1.19}, "mean_basin_volumes_Å3": {"Ni": 8.8, "Ti": 7.0, "O": 12.2}}, "ground_state": {"method": "r²SCAN+U", "program": "our DFT code", "energy_above_hull_meV_per_atom": 18, "magnetic_order": "antiferromagnetic"}, "run_times": {"this_property": ["Our DFT code, r²SCAN+U single point with Bader charges (32 atoms, 120 k-points, spin-polarised): 61 s on 16 vCPUs (AMD EPYC)."]}}